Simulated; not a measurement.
{"formula": "Mg3Rh5B2", "space_group": "P4/mbm", "property": "orbital make-up of the electronic states", "method": {"name": "r²SCAN, with Löwdin's projections of the states", "program": "our DFT code", "known_error": "In our tests on 61 crystals, our DFT code and VASP agreed within 0.05 eV on a centre and 1 point on a share nine times in ten, but another choice of orbitals often changes a share by 10 to 60% of itself, and typically moves a centre by 0.1 eV, or by 0.3 for an early metal's d and 0.7 for a metal's p."}, "notes": ["Our DFT code projects the states on free atoms' orbitals, made orthogonal by Löwdin's method, and our own script averages over energy, so counts and shares are approximate.", "A shell's centre is the mean energy of the middle 80% of its filled states, over all its element's atoms, and its marks are the means around their 10% and 90% points. Its count includes its share of the bonds, so a formally empty shell has one too.", "Energies are from the Fermi level, and states are counted down to −12 eV, or −17 for B 2p. A shell may have gaps between its marks, so its centre is a mean and needn't be a level. Weight in a distant band can pull a mark far out, and the centre too.", "Densities of states are of both spins, and are converged to about 5%, except beside narrow peaks and in dips. Those at the Fermi level are averaged over about 0.1 eV, so beside a steep edge they take in its tail.", "The rest of the states lies in shells that aren't named, such as most elements' outer s, or in no orbital, as between the atoms. Most metals' empty p shells aren't projected on, so their neighbours' counts and shares take in part of that weight."], "values": {"filled_shells": {"Rh 4d": {"electrons_per_atom": 8.5, "centre_eV": -2.58, "lower_mark_eV": -5.1, "upper_mark_eV": -0.9}, "B 2p": {"electrons_per_atom": 2.4, "centre_eV": -4.51, "lower_mark_eV": -6.2, "upper_mark_eV": -1.4}}, "states_at_the_fermi_level_per_eV_per_atom": 0.29, "mean_states_per_eV_per_atom_in_ranges_from_the_fermi_level": {"−1.5 to 0 eV": 0.94, "−0.3 to 0 eV": 0.32, "0 to 0.3 eV": 0.29, "0 to 1.5 eV": 0.25}, "shares_at_the_fermi_level_percent": {"Rh 4d": 65, "B 2p": 11, "the rest": 24}, "states_at_the_fermi_level_per_eV_per_atom_of_its_element": {"Rh 4d": 0.37, "B 2p": 0.15}}, "structure": {"cell": {"a": 9.424, "c": 2.929}, "sites": [["Mg", "2a", 0, 0, 0], ["Mg", "4g", 0.1769, 0.6769, 0], ["Rh", "2c", 0, 0.5, 0.5], ["Rh", "8j", 0.0712, 0.2202, 0.5], ["B", "4g", 0.3744, 0.8744, 0]], "relaxed_in": "r²SCAN", "starting_structure": "a calculated one from the Materials Project"}, "ground_state": {"method": "r²SCAN", "program": "our DFT code", "energy_above_hull_meV_per_atom": 0, "magnetic_order": "none"}, "notes_on_the_results": {"notes": ["Within 1.5 eV of the Fermi level the density of states, per eV and atom and averaged over about 0.1 eV, is highest (1.69) at −1.40 eV. It stays above half of that from −2.18 to −0.68 eV, which reaches beyond those 1.5 eV. Within 1.5 eV of the Fermi level it is lowest (0.20) at +0.90 eV."]}, "run_times": {"this_property": ["Our DFT code, r²SCAN single point with density of states (20 atoms, 192 k-points, 1,078-point k-mesh for the density of states): 34 s on 16 vCPUs (AMD EPYC)."]}}